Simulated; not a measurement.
{"formula": "Ba2AgO3", "space_group": "Immm", "property": "orbital make-up of the electronic states", "method": {"name": "r²SCAN, with Löwdin's projections of the states", "program": "our DFT code", "known_error": "In our tests on 61 crystals, our DFT code and VASP agreed within 0.05 eV on a centre and 1 point on a share nine times in ten, but another choice of orbitals often changes a share by 10 to 60% of itself, and typically moves a centre by 0.1 eV, or by 0.3 for an early metal's d and 0.7 for a metal's p."}, "notes": ["Our DFT code projects the states on free atoms' orbitals, made orthogonal by Löwdin's method, and our own script averages over energy, so counts and shares are approximate.", "A shell's centre is the mean energy of the middle 80% of its filled states, over all its element's atoms, and its marks are the means around their 10% and 90% points. Its count includes its share of the bonds, so a formally empty shell has one too.", "What a shell has below the lowest energy that is counted, as in the 2s bands of N, O and F, is left out, so its count can be short.", "Energies are from the valence-band top, and states are counted down to −12 eV, or −17 for Ba 5p. A shell may have gaps between its marks, so its centre is a mean and needn't be a level. Weight in a distant band can pull a mark far out, and the centre too.", "The shares of the highest filled and the lowest empty state are means over any states that are degenerate with them. Those within 0.3 eV can differ, since a flatter band nearby can outweigh that state.", "The rest of the states lies in shells that aren't named, such as most elements' outer s, or in no orbital, as between the atoms. Most metals' empty p shells aren't projected on, so their neighbours' counts and shares take in part of that weight.", "The empty d shell of Ba is projected on for the shares, and not for the counts.", "The d shell of Ba is wide enough to take in part of the neighbours' states, so its weight in the filled states can be too high.", "These states are calculated without spin–orbit coupling, which would split Ba 5p.", "The remaining notes are on the crystal's structure and ground state.", "r²SCAN can choose the wrong magnetic order, or give one to a crystal that really has none."], "caution": "The crystal's structure or ground state is in some doubt; see the notes after the results.", "values": {"filled_shells": {"Ag 4d": {"electrons_per_atom": 9.4, "centre_eV": -4.72, "lower_mark_eV": -5.7, "upper_mark_eV": -2.3}, "Ba 5p": {"electrons_per_atom": 5.8, "centre_eV": -12.08, "lower_mark_eV": -12.5, "upper_mark_eV": -11.3}, "O 2p": {"electrons_per_atom": 5.2, "centre_eV": -2.6, "lower_mark_eV": -5.1, "upper_mark_eV": -1.6}}, "shares_within_0.3_eV_of_the_valence_band_top_percent": {"O 2p": 58, "Ag 4d": 32, "Ba 5d": 3, "the rest": 7}, "shares_within_0.3_eV_of_the_conduction_band_bottom_percent": {"O 2p": 58, "Ag 4d": 33, "Ba 5d": 3, "the rest": 5}, "shares_of_the_highest_filled_state_percent": {"O 2p": 61, "Ag 4d": 31, "Ba 5d": 2, "the rest": 5}, "shares_of_the_lowest_empty_state_percent": {"O 2p": 56, "Ag 4d": 34, "Ba 5d": 4, "the rest": 6}}, "structure": {"cell": {"a": 3.748, "b": 4.305, "c": 13.519}, "sites": [["Ag", "2a", 0, 0, 0], ["Ba", "4i", 0, 0, 0.3527], ["O", "2d", 0.5, 0, 0.5], ["O", "4i", 0, 0, 0.1577]], "relaxed_in": "r²SCAN", "starting_structure": "a calculated one, made by putting other elements into a structure from the Materials Project or the Crystallography Open Database and relaxing it with the learned potential PET-OMat"}, "ground_state": {"method": "r²SCAN", "program": "our DFT code", "energy_above_hull_meV_per_atom": 0, "magnetic_order": "antiferromagnetic"}, "notes_on_the_results": {"notes": ["The highest energy at which Ba 5p holds most of the states is −11.56 eV, and the next band begins 4.75 eV above that.", "The remaining notes are on the crystal's structure and ground state.", "In r²SCAN, a gap as narrow as this crystal's is often half the real one, or less."]}, "run_times": {"this_property": ["Our DFT code, r²SCAN single point with density of states, 2 runs (12 atoms, 180 k-points, 1,210-point k-mesh for the density of states, spin-polarised): 85 to 91 s each on 16 vCPUs (AMD EPYC).", "Of these, the runs added for the analysis of the shells (methods run: r²SCAN) used 23 vCPU-minutes.", "Of these, the runs added for the analysis of the band edges (methods run: r²SCAN) used 24 vCPU-minutes.", "A calculation may also rest on runs that weren't added for it."]}}